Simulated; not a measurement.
{"formula": "ErIrGe2", "space_group": "Immm", "property": "surface energy and work function", "of": {"face": "(0 0 1)", "terminations": ["2 Er, with 2 Ge at 1.23 Å beneath it as cut", "2 Ge, with 2 Ir at 1.09 Å beneath it as cut"]}, "method": {"name": "r²SCAN on a slab", "program": "our DFT code", "known_error": "In our r²SCAN tests, work functions were 0.2 eV too low on average and up to 0.7 (37 faces of 16 crystals), and five elements' mean surface energies within 21% of measurement; compounds' are untested."}, "notes": ["The surface stress is rough: in our test on one face of a metal, it went from 0.8 to 1.9 N/m with the mesh and the thickness.", "The cut breaks 26.9 Er–Ge (3.22 to 3.37 Å), 10.8 Er–Ir (3.14 Å) and 5.4 Ge–Ge (2.45 to 2.47 Å) bonds per nm², for the two new faces together.", "The slab's two sides differ, so its energy and stress are their means, and any pair of numbers is in the order of the terminations.", "The slab is bare and stoichiometric. A learned potential (PET-OMat) chose its cut and starting positions, from which r²SCAN relaxed it, with its middle held. A reconstruction may have been missed, and no other thickness was tried.", "The values leave out spin–orbit coupling.", "The remaining notes are on the crystal's structure and ground state.", "Er is calculated as trivalent, with its 4f electrons held in the core, so their moment and levels are left out. Its PAW file is pslibrary's, regenerated with an added f projector that was set by agreement with VASP.", "The ground state's values with spin–orbit coupling are our DFT code's without it, plus the changes that VASP finds in r²SCAN, since our DFT code can't add it with our PAW files that hold 4f electrons in the core."], "values": {"mean_surface_energy_J_per_m2": 1.36, "work_function_eV": [2.51, 4.7], "mean_tensile_surface_stress_averaged_over_directions_N_per_m": -0.1, "outer_atoms_move_out_from_slab_middle_A": [{"Er": -0.48}, {"Ge": -0.16}]}, "structure": {"cell": {"a": 4.221, "b": 8.801, "c": 16.029}, "sites": [["Er", "4g", 0, 0.2394, 0], ["Er", "4i", 0, 0, 0.2052], ["Ir", "8l", 0, 0.249, 0.3552], ["Ge", "4i", 0, 0, 0.423], ["Ge", "4j", 0.5, 0, 0.0763], ["Ge", "8l", 0, 0.3467, 0.2019]], "relaxed_in": "r²SCAN", "starting_structure": "a measured one from the Crystallography Open Database", "slab": {"atoms": 32, "thickness_A": 16.0, "surface_cell": {"a": 4.22, "b": 8.8, "gamma": 90.0}}}, "ground_state": {"method": "r²SCAN", "program": "our DFT code", "energy_above_hull_meV_per_atom": 0, "magnetic_order_without_4f_moments": "none"}, "notes_on_the_results": {"notes": ["Another cut of this face gives 1.33 J/m²."]}, "run_times": {"this_property": ["The learned potential PET-OMat, first guess at the structure, which DFT may not use (16 atoms): 7 s on 4 vCPUs (Intel Xeon).", "The learned potential PET-OMat, screening and relaxations of candidate slabs, 3 runs (at most 112 atoms): from 54 s (1 face) to 4.3 min (14 faces) on 16 vCPUs (Intel Xeon), summing to 6.2 min.", "Our DFT code, r²SCAN relaxation in a fixed cell (64 atoms, 25 k-points, cell with vacuum, 6 steps): 2.3 min on 16 vCPUs (AMD EPYC).", "Our DFT code, r²SCAN relaxation in a fixed cell (32 atoms, 45 k-points, cell with vacuum, 6 steps): 3.8 min on 4 vCPUs (Intel Xeon Platinum 8488C).", "Our DFT code, r²SCAN relaxation in a fixed cell (64 atoms, 25 k-points, cell with vacuum, 6 steps): 7 s on one H100 GPU.", "Our DFT code, r²SCAN single point, 2 runs: 75 s (64 atoms, 49 k-points, cell with vacuum) and 1.9 min (32 atoms, 441 k-points) on 16 vCPUs (AMD EPYC).", "Our DFT code, r²SCAN single point, 2 runs: 4 s (16 atoms, 980 k-points) and 5 s (32 atoms, 91 k-points, cell with vacuum) on one H100 GPU.", "Our DFT code, r²SCAN single point, 2 runs: 5.5 min (64 atoms, 49 k-points, cell with vacuum) and 9.4 min (16 atoms, 819 k-points) on 4 vCPUs (Intel Xeon).", "Our DFT code, r²SCAN relaxation in a fixed cell (80 atoms, 15 k-points, cell with vacuum, 7 steps): 91 s on 16 vCPUs (AMD EPYC).", "Our DFT code, r²SCAN single point, 2 runs: 89 s (16 atoms, 868 k-points) and 3.2 min (80 atoms, 28 k-points, cell with vacuum) on 16 vCPUs.", "Together these used 6.0 vCPU-hours and 16 s of an H100.", "These runs were for 4 cuts of its faces together."]}}